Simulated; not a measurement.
{"formula": "Y2Si2O7", "space_group": "P-1", "property": "band gap under pressure", "method": {"name": "r²SCAN, from cells of slightly less and more volume with the shape and atoms relaxed, at 0 K", "program": "dft", "known_error": "In our tests of r²SCAN on nine mostly stiff crystals without moments, the gap's dE/d ln V was on average 1.0 eV from the measured one and its dE/dP 7 meV per GPa, though a soft crystal's error per GPa can be many times that."}, "notes": ["The remaining notes are on the crystal's structure and ground state.", "A real form can lie above another if it is made at high pressure or temperature. DFT can also misrank two forms, as r²SCAN puts rutile above anatase, and hcp Co above bcc.", "The gap in r²SCAN is typically 20 to 30% too narrow, by our tests."], "caution": "The crystal's structure or ground state is in some doubt; see the notes after the results.", "values": {"gap_slope_with_pressure_meV_per_GPa": 29.5, "gap_slope_with_log_volume_eV": -3.98, "least_direct_gap_slope_with_log_volume_eV": -4.45, "hydrostatic_bulk_modulus_GPa": 135}, "measured": ["Measured on Y2Si2O7 (γ, P21/c): bulk modulus 112 GPa (ceramic)."], "structure": {"cell": {"a": 6.608, "b": 6.637, "c": 12.031, "alpha": 94.32, "beta": 91.03, "gamma": 91.83}, "sites": [["Y", "2i", 0.0496, 0.328, 0.1155], ["Y", "2i", 0.1168, 0.0909, 0.3584], ["Y", "2i", 0.3278, 0.8264, 0.1086], ["Y", "2i", 0.3693, 0.219, 0.6332], ["Si", "2i", 0.1442, 0.6262, 0.3808], ["Si", "2i", 0.1549, 0.1486, 0.8844], ["Si", "2i", 0.3775, 0.7251, 0.5947], ["Si", "2i", 0.4882, 0.6659, 0.8247], ["O", "2i", -0.0001, 0.6671, 0.0816], ["O", "2i", 0.0026, 0.9858, 0.8145], ["O", "2i", 0.0372, 0.2283, 0.5753], ["O", "2i", 0.0738, 0.4176, 0.3122], ["O", "2i", 0.2274, 0.9041, 0.6233], ["O", "2i", 0.2318, 0.0841, 0.0041], ["O", "2i", 0.288, 0.7811, 0.3136], ["O", "2i", 0.2863, 0.5741, 0.4897], ["O", "2i", 0.3003, 0.7058, 0.9057], ["O", "2i", 0.3478, 0.212, 0.8141], ["O", "2i", 0.3548, 0.488, 0.1261], ["O", "2i", 0.3823, 0.1373, 0.2114], ["O", "2i", 0.402, 0.569, 0.6947], ["O", "2i", 0.4142, 0.1732, 0.447]], "relaxed_in": "r²SCAN", "starting_structure": "a measured one from the Crystallography Open Database"}, "ground_state": {"method": "r²SCAN", "program": "dft", "energy_above_hull_meV_per_atom": 7, "band_gap_eV": 5.46, "magnetic_order": "none"}, "notes_on_the_results": {"notes": ["With 2% less and more volume (steps of 0.02 in ln V), and the shape and atoms relaxed, the pressure changes by +2.86 and −2.54 GPa, which is a bulk modulus of 135 GPa. Each 1% of volume changes a by 0.29%, b by 0.33% and c by 0.38%, and the angles too.", "The r²SCAN gap changes by +79 meV when squeezed and by −80 meV when stretched, so dE/d ln V is −3.98 eV and dE/dP is 29.5 meV per GPa.", "The least direct gap changes by +89 meV when squeezed and by −89 meV when stretched, so its dE/d ln V is −4.45 eV and its dE/dP is 33.0 meV per GPa.", "The remaining notes are on the crystal's structure and ground state.", "The crystal lies 7 meV per atom above another structure of this formula, a measured one (COD 2013549) in space group C2/m."]}, "run_times": {"this_property": ["r²SCAN relaxation in a fixed cell, 11 runs (44 atoms, 90 k-points): from 59 s (3 steps) to 2.9 min (7 steps) on 16 vCPUs (AMD EPYC), summing to 20 min.", "r²SCAN single point with band energies, 3 runs (44 atoms, 18 k-points, bands at 61 k-points): 23 to 30 s each on 16 vCPUs (AMD EPYC), summing to 80 s.", "Together these used 5.7 vCPU-hours."]}}